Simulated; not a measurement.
{"title": "On amorphous ZrF₄, one Zr atom takes 1 NH₃", "sort": "ligand addition", "process": "A model of a step in thermal atomic layer etching. Materials and reagents are varied systematically, so this pair needn't be a known or workable etch.", "surface": "amorphous ZrF₄. The reacting atom is one of the top Zr atoms, chosen for its low coordination. It starts with 6 F as neighbours, of which 1 F is terminal.", "notation": "Each energy is that of its equation's right side less the left, so it's negative where energy is released. What isn't in square brackets is a gas.", "series": [{"series": "On fluorides and fluorinated surfaces, a metal atom takes 1 NH₃", "what_changes": "the surface", "here": "amorphous ZrF₄"}, {"series": "On surfaces of ZrF₄, a metal atom takes 1 NH₃", "what_changes": "the face or the site", "here": "amorphous ZrF₄"}, {"series": "On amorphous ZrF₄, one Zr atom takes 1 of a neutral base", "what_changes": "the ligand", "here": "NH₃"}, {"series": "On amorphous ZrF₄, one Zr atom takes one NH₃ after another", "what_changes": "their number", "here": 1}], "method": {"slab": "The slab is the lowest of 16 melts that were quenched within about 25 ps by the learned potential PET-MAD with D3(BJ). Both its sides were relaxed in r²SCAN+rVV10 before its lowest atoms were held. For this record DFT relaxed all but the 29 held atoms of the slab's 105 (Zr₂₁F₈₄), in a periodic cell of 11.80 by 11.80 Å at 90° (1.39 nm²) that is 32.5 Å high.", "dft": "Plane-wave PAW DFT in our DFT code, with a cutoff of 570 eV (around which the plane waves fade out), the Γ point alone, Gaussian smearing of 0.02 eV and a dipole correction. Each gas is one molecule in a box, at the same cutoff. Structures were converged on r²SCAN+rVV10's own forces, to 0.03 eV/Å unless a doubt says otherwise, by our optimiser, in which a learned potential only chooses the next point. Each energy is then a single point with a search for lower electronic states, magnetic ones included. The values in HSE06-D3(BJ), rev-vdW-DF2, RPBE and ωB97M-V are such single points on r²SCAN+rVV10's structures, and not those methods' own minima or saddles. RPBE has no dispersion term, so can put a state that dispersion binds, as it does a large adsorbed molecule, far too high. The values on a finer k-mesh are single points on the same structures.", "search": "Each changed surface was searched with the potential PET-MAD-S 1.6, learned from r²SCAN without spin, with D3(BJ) added, in 240 to 480 relaxations from random starts, short hot dynamics, ligands placed anew and hops of anions. Only forms in which every ligand is whole and bonded to the reacting atom, and no other metal atom has moved by over 1.6 Å, were counted. Those counts include a deeper search, from new starts and with more moves of anions, for the surface without its Zr atom and 4 F. Molecules' shapes and spins were searched with the learned potential OrbMol-v2. DFT relaxed the lowest one or few of each, and its own lowest is given. A lower form may exist."}, "known_errors": ["This sort of step hasn't been checked against measurements on surfaces.", "Those repeats were made without any deeper search. On halides, slabs with 1.5 to 2.1 times the atoms changed 12 cases' energies by 0.076 eV on average (2.1% of their mean size), and by at most 0.22. VASP, on the same structures and where it found the same total moments, changed 26 cases' energies by 0.035 eV on average (1.3% of their mean size), and by at most 0.18. A finer k-mesh changed 24 cases' energies by 0.007 eV on average (0.2% of their mean size), and by at most 0.08.", "With two or more ligands on the atom, one search alone can miss a far lower form. ", "Molecules and crystals passed our check of the changes between like cases, against measured or tabulated enthalpies, which include the vibrations that these energies lack. r²SCAN+rVV10's mean errors, with their shares of the enthalpies' mean size, were 0.17 eV (5%) for 19 sublimations of halides, 0.10 eV (9%) for 13 gaseous dimers and adducts, 0.31 eV (33%) for 9 gas reactions that each exchange two to four F for Cl (half of it from InF₃ alone) and 0.33 eV (35%) for 4 reactions that form gaseous acetylacetonates. In the first two groups its values mostly lie above the enthalpies. On r²SCAN+rVV10's structures the four shares were 4, 8, 50 and 52% in HSE06-D3(BJ); 11, 10, 39 and 46% in rev-vdW-DF2; 43, 42, 41 and 53% in RPBE; 4, 5, 35 and 24% in ωB97M-V.", "Energies are electronic ones, extrapolated to no smearing, with no zero-point, thermal or entropy terms and no spin–orbit coupling. They hold for this slab and coverage, and the slab's size wasn't varied for this case.", "These are differences between minima. No barrier was calculated, nor any decomposition of the ligands, and each gas is the one written molecule, though some would condense or form larger ones."], "doubts": ["An amorphous surface has many unlike sites, and this is one site of one small model."], "values": [{"quantity": "energy to take up the last ligand", "definition": "[the starting surface] + NH₃ → [the surface with 1 NH₃ on its Zr atom]", "eV": {"r²SCAN+rVV10": -1.5, "HSE06-D3(BJ)": -1.57, "RPBE": -0.81, "r²SCAN+rVV10 on a finer k-mesh": -1.5}}, {"quantity": "energy for the atom to leave with its ligands", "definition": "[the surface with 1 NH₃ on its Zr atom] → [the surface without its Zr atom and 4 F] + ZrF₄(NH₃)", "eV": {"r²SCAN+rVV10": 3.41, "HSE06-D3(BJ)": 3.3, "rev-vdW-DF2": 2.79, "ωB97M-V": 3.38, "r²SCAN+rVV10 on a finer k-mesh": 3.42}}, {"quantity": "energy for the atom to leave as its plain halide", "definition": "[the starting surface] → [the surface without its Zr atom and 4 F] + ZrF₄", "eV": {"r²SCAN+rVV10": 2.97, "HSE06-D3(BJ)": 2.73, "rev-vdW-DF2": 2.39, "ωB97M-V": 2.97, "r²SCAN+rVV10 on a finer k-mesh": 2.98}}, {"quantity": "energy of the whole removal from this site", "definition": "[the starting surface] + NH₃ → [the surface without its Zr atom and 4 F] + ZrF₄(NH₃)", "eV": {"r²SCAN+rVV10": 1.92, "HSE06-D3(BJ)": 1.73, "ωB97M-V": 1.93, "r²SCAN+rVV10 on a finer k-mesh": 1.92}}], "states": {"about": "All of these are r²SCAN+rVV10's, unless a key names another method. An atom's number is its place in the cell, and a bonded neighbour is any atom within about 1.3 times the sum of the covalent radii. A slab's gap and edges are those of the whole thin slab at its k-points, surface states and underside included, so they aren't the material's own. Where a molecule has no bound empty level, its LUMO is a state of its box. The dipole is the whole cell's, and is positive where its positive end is on top. Numbers differ from state to state. Positions are those of the reacting atom, its ligands and their bonded neighbours, or of the atoms around a vacancy, with the vacuum along +z.", "each": [{"state": "the starting surface", "formula": "Zr₂₁F₈₄", "bonded_neighbours_Å": {"Zr91": "F26 1.87, F61 2.02, F31 2.03, F56 2.04, F35 2.05, F71 2.12"}, "bonds_that_tie_it_to_the_surface_Å": {"Zr91": [2.02, 2.03, 2.04, 2.05, 2.12]}, "bader_charges_e": {"Zr91": 2.89}, "gap_eV": {"r²SCAN+rVV10": 5.57, "HSE06-D3(BJ)": 7.06}, "band_edges_from_the_vacuum_eV": {"r²SCAN+rVV10": {"highest_filled": -10.66, "lowest_empty": -5.09}, "HSE06-D3(BJ)": {"highest_filled": -11.84, "lowest_empty": -4.78}}, "dipole_e_Å": -0.31, "positions_Å": "F26 0.28 5.49 17.56; F31 -1.58 5.10 15.17; F35 2.39 5.20 15.39; F56 0.40 7.38 15.39; F61 0.55 3.36 15.47; F71 0.56 5.50 13.59; Zr91 0.37 5.36 15.69"}, {"state": "the surface with 1 NH₃ on its Zr atom", "formula": "Zr₂₁NH₃F₈₄", "other_starts_relaxed_by_dft_lie_higher_by_eV": [0.03, 0.03, 0.08], "bonded_neighbours_Å": {"Zr91": "F26 1.89, F56 2.06, F35 2.07, F71 2.10, F31 2.10, F61 2.14, N106 2.34"}, "bonds_that_tie_it_to_the_surface_Å": {"Zr91": [2.06, 2.07, 2.1, 2.1, 2.14]}, "ligands'_bonds_to_metal_atoms_Å": ["NH₃: N106–Zr91 2.34"], "rise_from_its_starting_place_Å": -0.1, "bader_charges_e": {"Zr91": 2.86, "N106": -1.14, "sum over the ligands": 0.15}, "gap_eV": {"r²SCAN+rVV10": 5.83, "HSE06-D3(BJ)": 7.09}, "band_edges_from_the_vacuum_eV": {"r²SCAN+rVV10": {"highest_filled": -9.99, "lowest_empty": -4.16}, "HSE06-D3(BJ)": {"highest_filled": -10.94, "lowest_empty": -3.85}}, "dipole_e_Å": 0.35}, {"state": "NH₃", "formula": "NH₃", "bader_charges_e": {"N1": -1.05}}, {"state": "the surface without its Zr atom and 4 F", "formula": "Zr₂₀F₈₀", "other_starts_relaxed_by_dft_lie_higher_by_eV": [0.04, 0.15, 0.18, 0.2], "bonded_neighbours_Å": {"F26": "Zr81 1.88", "F67": "Zr86 2.07, Zr82 2.27", "Zr81": "F26 1.88, F5 2.03, F22 2.06, F23 2.13, F55 2.13, F24 2.14, F15 2.39", "Zr82": "8 F at 1.87 to 2.27", "Zr86": "8 F at 2.04 to 2.71", "F34": "Zr90 1.88", "Zr100": "F20 1.88, F30 1.91, F47 2.07, F39 2.08, F45 2.10, F68 2.21", "Zr91": "F40 1.86, F33 2.06, F15 2.08, F19 2.12, F18 2.14, F1 2.26, F58 2.27"}, "gap_eV": {"r²SCAN+rVV10": 5.75, "HSE06-D3(BJ)": 7.24}, "dipole_e_Å": -0.05, "positions_Å": "F26 10.08 4.78 15.34; F34 16.35 15.96 15.55; F67 12.20 6.80 13.77; Zr81 9.21 3.91 13.92; Zr82 11.97 9.03 14.14; Zr86 11.76 6.28 11.81; Zr91 7.92 8.02 14.15; Zr100 13.15 12.91 14.83"}, {"state": "ZrF₄(NH₃)", "formula": "ZrNH₃F₄", "bonded_neighbours_Å": {"Zr1": "F3 1.91, F5 1.92, F4 1.92, F2 1.92, N6 2.46"}, "bader_charges_e": {"Zr1": 2.76, "F2": -0.71, "F3": -0.71, "F4": -0.71, "F5": -0.71, "N6": -1.13}, "homo_lumo_gap_eV": {"r²SCAN+rVV10": 7.52, "HSE06-D3(BJ)": 8.75}, "positions_Å": "Zr1 7.90 7.49 7.75; F2 9.20 6.27 7.05; F3 6.46 6.28 8.14; F4 8.23 8.21 9.50; F5 7.04 8.66 6.49; N6 9.74 9.04 7.25; H7 9.46 9.73 6.57; H8 10.54 8.55 6.88; H9 10.04 9.54 8.08"}, {"state": "ZrF₄", "formula": "ZrF₄", "bonded_neighbours_Å": {"Zr1": "F5 1.90, F3 1.90, F2 1.90, F4 1.90"}, "bader_charges_e": {"Zr1": 2.75, "F5": -0.69}}]}, "run_times": ["r²SCAN+rVV10 relaxation in our DFT code, with the learned potential PET-MAD choosing the steps, 15 runs (100 to 109 atoms): 66 to 453 s each on 16 vCPUs (AMD EPYC, Intel Xeon).", "r²SCAN+rVV10 single point in our DFT code, with a search for lower electronic states, 19 runs (100 to 109 atoms): 83 to 779 s each on 16 vCPUs (AMD EPYC, Intel Xeon).", "search for low forms with the learned potential PET-MAD and D3(BJ), 6 runs (100 to 109 atoms): 1,645 to 4,433 s each on 16 vCPUs (AMD EPYC, Intel Xeon).", "rev-vdW-DF2 single point in our DFT code, with a search for lower electronic states, 4 runs (100 to 109 atoms): 84 to 178 s each on 16 vCPUs (AMD EPYC, Intel Xeon).", "RPBE single point in our DFT code, with a search for lower electronic states, 4 runs (100 to 109 atoms): 38 to 149 s each on 16 vCPUs (AMD EPYC, Intel Xeon).", "HSE06-D3(BJ) single point in our DFT code, with a search for lower electronic states, 4 runs (100 to 109 atoms): 17 to 20 s each on one H100.", "ωB97M-V single point in our DFT code, with a search for lower electronic states, 4 runs (100 to 109 atoms): 43 to 83 s each on one H100.", "search for a molecule's low forms with the learned potential OrbMol-v2, 3 runs (5 to 9 atoms): 13 to 17 s each on 8 vCPUs (AMD EPYC, Intel Xeon).", "r²SCAN+rVV10 relaxation of a molecule in our DFT code, with the learned potential OrbMol-v2 choosing the steps, 3 runs (4 to 9 atoms): 15 to 38 s each on 16 vCPUs (AMD EPYC, Intel Xeon).", "r²SCAN+rVV10 single point of a molecule in our DFT code, with a search for lower electronic states, 6 runs (4 to 9 atoms): 36 to 86 s each on 8 vCPUs (AMD EPYC, Intel Xeon).", "rev-vdW-DF2 single point of a molecule in our DFT code, with a search for lower electronic states, 3 runs (4 to 9 atoms): 20 to 56 s each on 8 vCPUs (AMD EPYC, Intel Xeon).", "RPBE single point of a molecule in our DFT code, with a search for lower electronic states, 3 runs (4 to 9 atoms): 12 to 32 s each on 8 vCPUs (AMD EPYC, Intel Xeon).", "HSE06-D3(BJ) single point of a molecule in our DFT code, with a search for lower electronic states (4 atoms): 23 s on 8 vCPUs (AMD EPYC).", "ωB97M-V single point of a molecule in our DFT code, with a search for lower electronic states (4 atoms): 68 s on 8 vCPUs (AMD EPYC).", "HSE06-D3(BJ) single point of a molecule in our DFT code, with a search for lower electronic states (9 atoms): 56 s on 16 vCPUs (AMD EPYC 9755).", "ωB97M-V single point of a molecule in our DFT code, with a search for lower electronic states (9 atoms): 110 s on 16 vCPUs (Intel Xeon).", "HSE06-D3(BJ) single point of a molecule in our DFT code, with a search for lower electronic states (5 atoms): 12 s on one H200.", "ωB97M-V single point of a molecule in our DFT code, with a search for lower electronic states (5 atoms): 14 s on one H200."]}